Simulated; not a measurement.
{"formula": "La4AuSe3", "space_group": "P2/c", "property": "electric field gradients and quadrupole couplings", "method": {"name": "r²SCAN+rVV10", "program": "dft", "known_error": "These runs use's own PAW data, which differ from the ground state's."}, "notes": ["The gradients are for atoms at rest. Vzz is the tensor's principal value of largest size. A coupling is the size of eQVzz/h, for the isotope's tabulated quadrupole moment Q (Stone, IAEA, INDC(NDS)-0833, 2021). A site's number counts its element's sites in the structure's order.", "Spin–orbit coupling is left out, which can move the gradients at and beside Au. In our tests it moved some heavy elements' by next to nothing, and Bi's in Bi₂Se₃ by over half."], "caution": "Some of these results are doubtful; see the notes after them.", "structure": {"cell": {"a": 7.549, "b": 8.663, "c": 7.438, "beta": 109.41}, "sites": [["La", "4g", 0.2482, 0.1251, 0.001], ["La", "4g", 0.252, 0.3742, 0.5015], ["Au", "2e", 0, 0.6242, 0.25], ["Se", "2e", 0, 0.1243, 0.25], ["Se", "2f", 0.5, 0.3726, 0.25], ["Se", "2f", 0.5, 0.8792, 0.25]], "relaxed_in": "r²SCAN+rVV10", "starting_structure": "a calculated one from the Alexandria database"}, "values": {"sites": {"La1": {"Vzz_1e21_V_per_m2": -3.08, "asymmetry": 0.49, "isotope": "139La", "quadrupole_coupling_size_MHz": 15.3, "highest_NQR_line_MHz": 3.21}, "La2": {"Vzz_1e21_V_per_m2": -3.62, "asymmetry": 0.22, "isotope": "139La", "quadrupole_coupling_size_MHz": 18.0, "highest_NQR_line_MHz": 3.84}, "Au": {"Vzz_1e21_V_per_m2": 8.84, "asymmetry": 0.29, "Vzz_axis": "at 30° to its shortest bond (to La)", "isotope": "197Au", "quadrupole_coupling_size_MHz": 117, "highest_NQR_line_MHz": 59.2}, "Se1": {"Vzz_1e21_V_per_m2": 1.4, "asymmetry": 0.66}, "Se2": {"Vzz_1e21_V_per_m2": -1.86, "asymmetry": 0.58}, "Se3": {"Vzz_1e21_V_per_m2": -1.47, "asymmetry": 0.28}}}, "ground_state": {"method": "r²SCAN+rVV10", "program": "dft", "energy_above_hull_meV_per_atom": 33, "magnetic_order": "none"}, "notes_on_the_results": {"notes": ["At Au, a coarser mesh of k-points changes the gradient by 8%.", "By Löwdin's projections in the DFT code, Au's d orbitals hold 9.54 electrons, and dxy + dx²−y² − (dxz + dyz)/2 − dz² is 0.00, with z along the axis of Vzz. These counts move charge from anions to cations, so they compare only between sites with like neighbours, and to about 0.03 electron. A positive imbalance makes Vzz more positive, but uneven p orbitals, which aren't counted, often outweigh it.", "The gradient at Au is less sure than the known error says. Those of linear gold(I) were 11 to 38% too small, and those of square-planar gold(III) up to 1.9 mm/s off, most of all where the measured one is near zero.", "At La1, La2, Se1, Se2 and Se3, a coarser mesh of k-points may change the gradient by up to a quarter, or by 0.04 × 10²¹ V/m² where it is small."]}, "run_times": {"this_property": ["r²SCAN+rVV10 single point with electric field gradients (16 atoms, 432 k-points): 58 s on 16 vCPUs (Intel Xeon).", "r²SCAN+rVV10 single point with electric field gradients on a coarser k-mesh as a check (16 atoms, 192 k-points): 97 s on 4 vCPUs (Intel Xeon).", "r²SCAN+rVV10 single point (16 atoms, 192 k-points): 45 s on 16 vCPUs (AMD EPYC).", "Together these used 34 vCPU-minutes."]}}